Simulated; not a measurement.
{"formula": "CuCd2GaTe4", "space_group": "I-42m", "property": "Seebeck coefficient against doping and temperature", "of": {"carriers": "holes"}, "method": {"name": "Boltzmann equation at a constant relaxation time, on HSE06's bands with spin–orbit coupling, as our own script fitted them to its levels and r²SCAN's", "program": "The DFT code and BoltzTraP2 26.3.1", "known_error": "In our tests on 16 doped crystals with gaps under 1 eV in r²SCAN, it missed 66 measured coefficients by 20 μV/K in the median, and nine in ten by under 70."}, "notes": ["BoltzTraP2 interpolated the bands from 135 k-points that symmetry leaves distinct, and misses further points near the edges by about 2 meV.", "Each mass is that of one parabolic band with as many holes and the same conductivity or Seebeck coefficient.", "The values without an axis are for grains of all orientations side by side.", "While one sign of carrier conducts, the coefficient depends on how the relaxation time changes with energy, and not on its length. The second set of values has scattering in proportion to the density of states, which in doped crystals missed measurements by more, nearly always falling short, and sometimes had the wrong sign.", "The highest power factor is sought among the dopings of 10¹⁷ to 10²¹ per cm³ that give the coefficient the carriers' own sign, and leave the Fermi level within 0.5 eV of the gap.", "Doping only moves the Fermi level in the static crystal's bands, which is crude at 10²¹ per cm³. Phonon drag and polarons are left out, and whether the crystal can be so doped or so heated isn't calculated.", "The remaining notes are on the crystal's structure and ground state.", "r²SCAN+rVV10 puts Cu's and Ag's filled d levels too high, so such a compound's gap is typically 0.6 to 1.1 eV too narrow, and can close.", "With spin–orbit coupling a gap in r²SCAN+rVV10 is usually too narrow, so it needn't be nearer the real one than the gap without."], "caution": "Some of these results are doubtful; see the notes after them.", "structure": {"cell": {"a": 6.217, "c": 12.656}, "sites": [["Cu", "2a", 0, 0, 0], ["Cd", "4d", 0, 0.5, 0.25], ["Ga", "2b", 0, 0, 0.5], ["Te", "8i", 0.246, 0.246, 0.1125]], "relaxed_in": "r²SCAN+rVV10", "starting_structure": "a calculated one from the Materials Project"}, "values": {"net_doping_per_cm3": [1e+18, 1e+19, 1e+20, 1e+21], "seebeck_coefficient_microvolt_per_K": {"300 K": [417, 241, 102, 28], "600 K": [545, 350, 173, 58], "900 K": [607, 412, 225, 86]}, "seebeck_coefficient_with_scattering_by_density_of_states_microvolt_per_K": {"300 K": [279, 121, 58, 5], "600 K": [433, 246, 107, 15], "900 K": [488, 319, 150, 28]}, "seebeck_coefficient_by_axis_microvolt_per_K": {"a": {"300 K": [406, 235, 102, 28], "600 K": [542, 348, 173, 57], "900 K": [605, 411, 224, 84]}, "c": {"300 K": [442, 255, 102, 30], "600 K": [550, 354, 174, 61], "900 K": [611, 416, 227, 91]}}, "conductivity_over_relaxation_time_1e18_per_ohm_m_s": {"300 K": [0.061, 0.57, 5.1, 39], "600 K": [0.052, 0.51, 4.9, 38], "900 K": [0.048, 0.47, 4.6, 37]}, "conductivity_over_relaxation_time_by_axis_1e18_per_ohm_m_s": {"a": {"300 K": [0.065, 0.58, 5.1, 38], "600 K": [0.052, 0.52, 4.8, 37], "900 K": [0.048, 0.47, 4.5, 36]}, "c": {"300 K": [0.055, 0.54, 5.2, 40], "600 K": [0.051, 0.51, 4.9, 39], "900 K": [0.048, 0.48, 4.6, 38]}}, "undoped_seebeck_coefficient_microvolt_per_K": {"600 K": -584, "900 K": -365}, "undoped_seebeck_coefficient_with_scattering_by_density_of_states_microvolt_per_K": {"600 K": -909, "900 K": -604}, "undoped_seebeck_coefficient_by_axis_microvolt_per_K": {"a": {"600 K": -600, "900 K": -390}, "c": {"600 K": -549, "900 K": -306}}, "undoped_conductivity_over_relaxation_time_1e18_per_ohm_m_s": {"600 K": 6.3e-05, "900 K": 0.0042}, "undoped_conductivity_over_relaxation_time_by_axis_1e18_per_ohm_m_s": {"a": {"600 K": 6.6e-05, "900 K": 0.0044}, "c": {"600 K": 5.8e-05, "900 K": 0.0038}}, "undoped_carriers_of_each_sign_per_cm3": {"600 K": 240000000000000.0, "900 K": 2e+16}, "fermi_level_below_the_valence_band_top_eV": {"300 K": [-0.05, 0.02, 0.12, 0.41], "600 K": [-0.17, -0.05, 0.1, 0.4], "900 K": [-0.33, -0.15, 0.05, 0.38]}, "conductivity_mass_in_electron_masses": {"300 K": [0.46, 0.49, 0.55, 0.73], "600 K": [0.54, 0.55, 0.58, 0.74], "900 K": [0.59, 0.6, 0.62, 0.77]}, "seebeck_mass_in_electron_masses": {"300 K": [0.55, 0.63, 0.79, 0.95], "600 K": [0.74, 0.76, 0.82, 0.99], "900 K": [0.82, 0.82, 0.85, 1.0]}, "highest_power_factor_over_relaxation_time_1e10_W_per_m_K2_s": {"300 K": 5.4, "600 K": 15, "900 K": 29}, "doping_at_that_power_factor_per_cm3": {"300 K": 8e+19, "600 K": 2e+20, "900 K": 4e+20}, "seebeck_coefficient_at_that_power_factor_microvolt_per_K": {"300 K": 116, "600 K": 126, "900 K": 125}, "gap_of_these_bands_eV": 1.09}, "ground_state": {"method": "r²SCAN+rVV10", "program": "dft", "energy_above_hull_meV_per_atom": 24, "magnetic_order": "none"}, "notes_on_the_results": {"notes": ["The bands are r²SCAN's, corrected by a fit to HSE06's own levels at 35 k-points. Near the edges the fit misses a point that is left out of it by about 3 meV, on average.", "The bands have a gap of 1.09 eV, against a gap of 0.61 eV in r²SCAN with spin–orbit coupling.", "Within 0.3 eV of their top, the valence bands have maxima at Γ (one valley) and at Γ (one valley, 0.06 eV lower).", "The undoped values hang on the gap, and the coefficient above all on the assumption that electrons and holes have the same relaxation time. At 600 and 900 K they hold only for a perfect crystal, since a real one's defects can outnumber so few carriers. At 600 K the coefficient can be tens of μV/K off, since the sums count no state over 18 kT from the Fermi level. At 300 K the gap is too wide for the sums to give them."]}, "run_times": {"this_property": ["r²SCAN single point, 2 runs (8 atoms): 5 s (36 k-points) and 14 s (147 k-points) on 4 vCPUs (AMD EPYC).", "r²SCAN single point with band energies, 2 runs (8 atoms, 5×5×5 k-mesh): 16 s (bands at 3 k-points) and 32 s (bands at 61 k-points) on 4 vCPUs (AMD EPYC).", "r²SCAN+SOC single point with band energies, 4 runs (8 atoms, 75 k-points): from 21 s (bands at 20 k-points) to 45 s (bands at 74 k-points) on 16 vCPUs (AMD EPYC), summing to 2.3 min.", "r²SCAN+SOC single point with band energies (8 atoms, 75 k-points, bands at 5 k-points): 39 s on 4 vCPUs (AMD EPYC).", "Gaussian-process model of a hybrid's correction to the bands, 3 runs: 1 to 2 s each on 4 vCPUs (AMD EPYC), summing to 4 s.", "HSE06+SOC single point with band energies, 2 runs (8 atoms, 16 k-points, light settings): 4.2 min (bands at 12 k-points) and 4.7 min (bands at 18 k-points) on 16 vCPUs (AMD EPYC).", "BoltzTraP2, band interpolation and Boltzmann transport (8 atoms, 10 bands, 135 irreducible k-points): 8 s on 4 vCPUs (AMD EPYC).", "BoltzTraP2, band interpolation and search for valleys (8 atoms, 10 bands, 135 irreducible k-points): 7 s on 4 vCPUs (AMD EPYC).", "Together these used 3.1 vCPU-hours."]}}